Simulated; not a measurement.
{"material": "amorphous Hf₀.₈Zr₀.₂O₁.₇₁N₀.₁₉ on GaN", "family": "amorphous insulators on GaN and silicon carbide", "design": {"channel": "GaN", "host": "Hf", "guest": "Zr", "share": 0.2, "nitrogen": 0.1}, "what": "one periodic stack of amorphous Hf₀.₈Zr₀.₂O₁.₇₁N₀.₁₉ and GaN(0001), with two interfaces", "formula": "Ga120Hf29Zr7H18N128O69", "method": "Quenched from the melt with the learned potential PET-MAD, and partly relaxed in r²SCAN with the channel's inner planes held. The barriers use this stack's line-up, HSE06 edges for the channel, and dielectric-dependent PBE0 edges for the vibrating glass. The channel is two mirrored halves, whose backs are capped with hydrogen and face each other across a gap.", "check_against_measurements": {"summary": "Barriers for holes were compared with 18 photoemission values from three groups, mostly of simple oxides on GaN. A change of insulator within one group's values was 0.63 eV off, against 1.03 eV for predicting no change, but among the metal oxides alone it was hardly better than predicting no change. Barriers for electrons failed the same check (1.6 eV off, no better than no change), and oxynitrides, the interface's own dipole and the other properties are unchecked.", "properties": {"barrier for holes": {"bar": "missed, with an error in a change of 0.63 eV, where 0.5 was allowed and predicting no change gives 1.03", "least_change_taken_as_resolved": "0.65 eV"}}, "failed": {"barrier for electrons": "an error in a change of 1.63 eV, against a bar of 0.50 and 1.60 for predicting no change"}}, "known_limit": "Against 12 measured cases on GaN and SiC, ten of this method's conduction edges were within about 0.8 eV, as often high as low. MgO's was about 3 eV too low, and that of an oxide of Al and Ti 1.5 eV too high. So a change in the barrier for electrons between insulators was no better than predicting none.", "caveats": ["By our own rule, a cell is partly crystallised if its cations' strongest Bragg peak is over half a perfect crystal's. Glassy ones have 0.15 to 0.4 of it, and some lie between.", "The hybrid's gaps of these glasses can miss those of real films by about 2 eV either way. Silica's is 9.9 eV against a measured 8.9 (Afanas'ev and Stesmans, 2000), and MgO's barriers on GaN are 2.3 eV for holes and 0.1 for electrons, against a measured 1.2 and 2.8 (Supardan and colleagues, 2019)."], "against_photoemission": "This very pair wasn't compared. In the check's HfO₂ on GaN, the barrier for holes is 0.31 eV above the median of 2 series of measurements (whose values span 1.3 eV). Nitrogen moves the valence edge, and this design may miss by another amount.", "quench_ps": 13.8, "partly_crystallised": false, "strongest_bragg_peak_of_the_cations": 0.375, "barriers_ev": {"electrons": 1.582, "holes": 0.548}, "r2scan_gap_at_one_k_point_ev": 2.238, "largest_force_left_ev_angstrom": 0.128, "structure_from_learned_potential": {"lattice_angstrom": [[9.567, 5.524, 0.0], [-9.567, 5.524, 0.0], [0.0, 0.0, 44.522]], "sites_fractional": [["Ga", 0.9994, 0.4957, 0.6307], ["Ga", 0.1645, 0.8282, 0.6305], ["Ga", 0.0052, 0.0043, 0.6306], ["Ga", 0.1651, 0.3343, 0.6287], ["Ga", 0.3349, 0.6693, 0.6307], ["Ga", 0.3356, 0.1683, 0.6284], ["Ga", 0.4986, 0.4974, 0.6281], ["Ga", 0.664, 0.8304, 0.6312], ["Ga", 0.502, 0.0006, 0.629], ["Ga", 0.6667, 0.3324, 0.6302], ["Ga", 0.8323, 0.6669, 0.6286], ["Ga", 0.8296, 0.1635, 0.6297], ["N", 0.165, 0.6636, 0.616], ["N", 0.3305, 0.9965, 0.6165], ["N", 0.1687, 0.1689, 0.6153], ["N", 0.3316, 0.5017, 0.6159], ["N", 0.5003, 0.8334, 0.6154], ["N", 0.5015, 0.3322, 0.6144], ["N", 0.6661, 0.6668, 0.6149], ["N", 0.834, 0.9969, 0.6171], ["N", 0.6665, 0.1664, 0.6148], ["N", 0.8349, 0.4999, 0.6167], ["N", 0.0017, 0.8351, 0.616], ["N", 0.9975, 0.3308, 0.6151], ["Ga", 0.1665, 0.6661, 0.5721], ["Ga", 0.3329, 0.9991, 0.572], ["Ga", 0.1667, 0.1668, 0.5715], ["Ga", 0.3331, 0.5006, 0.5718], ["Ga", 0.5002, 0.8331, 0.5718], ["Ga", 0.5006, 0.3333, 0.5712], ["Ga", 0.6666, 0.6673, 0.5716], ["Ga", 0.8332, 0.9992, 0.5725], ["Ga", 0.6668, 0.1668, 0.5715], ["Ga", 0.8336, 0.4996, 0.5722], ["Ga", 0.0006, 0.8339, 0.572], ["Ga", 0.9995, 0.3331, 0.5716], ["N", 0.0, 0.5, 0.5575], ["N", 0.1667, 0.8333, 0.5575], ["N", 0.0, 0.0, 0.5575], ["N", 0.1667, 0.3333, 0.5575], ["N", 0.3333, 0.6667, 0.5575], ["N", 0.3333, 0.1667, 0.5575], ["N", 0.5, 0.5, 0.5575], ["N", 0.6667, 0.8333, 0.5575], ["N", 0.5, 0.0, 0.5575], ["N", 0.6667, 0.3333, 0.5575], ["N", 0.8333, 0.6667, 0.5575], ["N", 0.8333, 0.1667, 0.5575], ["Ga", 0.0, 0.5, 0.5135], ["Ga", 0.1667, 0.8333, 0.5135], ["Ga", 0.0, 0.0, 0.5135], ["Ga", 0.1667, 0.3333, 0.5135], ["Ga", 0.3333, 0.6667, 0.5135], ["Ga", 0.3333, 0.1667, 0.5135], ["Ga", 0.5, 0.5, 0.5135], ["Ga", 0.6667, 0.8333, 0.5135], ["Ga", 0.5, 0.0, 0.5135], ["Ga", 0.6667, 0.3333, 0.5135], ["Ga", 0.8333, 0.6667, 0.5135], ["Ga", 0.8333, 0.1667, 0.5135], ["N", 0.1667, 0.6667, 0.4991], ["N", 0.3333, 1.0, 0.4991], ["N", 0.1667, 0.1667, 0.4991], ["N", 0.3333, 0.5, 0.4991], ["N", 0.5, 0.8333, 0.4991], ["N", 0.5, 0.3333, 0.4991], ["N", 0.6667, 0.6667, 0.4991], ["N", 0.8333, 1.0, 0.4991], ["N", 0.6667, 0.1667, 0.4991], ["N", 0.8333, 0.5, 0.4991], ["N", 0.0, 0.8333, 0.4991], ["N", 1.0, 0.3333, 0.4991], ["Ga", 0.1667, 0.6667, 0.4552], ["Ga", 0.3333, 1.0, 0.4552], ["Ga", 0.1667, 0.1667, 0.4552], ["Ga", 0.3333, 0.5, 0.4552], ["Ga", 0.5, 0.8333, 0.4552], ["Ga", 0.5, 0.3333, 0.4552], ["Ga", 0.6667, 0.6667, 0.4552], ["Ga", 0.8333, 1.0, 0.4552], ["Ga", 0.6667, 0.1667, 0.4552], ["Ga", 0.8333, 0.5, 0.4552], ["Ga", 0.0, 0.8333, 0.4552], ["Ga", 1.0, 0.3333, 0.4552], ["N", 0.0, 0.5, 0.4408], ["N", 0.1667, 0.8333, 0.4408], ["N", 0.0, 0.0, 0.4408], ["N", 0.1667, 0.3333, 0.4408], ["N", 0.3333, 0.6667, 0.4408], ["N", 0.3333, 0.1667, 0.4408], ["N", 0.5, 0.5, 0.4408], ["N", 0.6667, 0.8333, 0.4408], ["N", 0.5, 0.0, 0.4408], ["N", 0.6667, 0.3333, 0.4408], ["N", 0.8333, 0.6667, 0.4408], ["N", 0.8333, 0.1667, 0.4408], ["Ga", 0.0, 0.5, 0.3969], ["Ga", 0.1667, 0.8333, 0.3969], ["Ga", 0.0, 0.0, 0.3969], ["Ga", 0.1667, 0.3333, 0.3969], ["Ga", 0.3333, 0.6667, 0.3969], ["Ga", 0.3333, 0.1667, 0.3969], ["Ga", 0.5, 0.5, 0.3969], ["Ga", 0.6667, 0.8333, 0.3969], ["Ga", 0.5, 0.0, 0.3969], ["Ga", 0.6667, 0.3333, 0.3969], ["Ga", 0.8333, 0.6667, 0.3969], ["Ga", 0.8333, 0.1667, 0.3969], ["N", 0.1667, 0.6667, 0.3825], ["N", 0.3333, 1.0, 0.3825], ["N", 0.1667, 0.1667, 0.3825], ["N", 0.3333, 0.5, 0.3825], ["N", 0.5, 0.8333, 0.3825], ["N", 0.5, 0.3333, 0.3825], ["N", 0.6667, 0.6667, 0.3825], ["N", 0.8333, 1.0, 0.3825], ["N", 0.6667, 0.1667, 0.3825], ["N", 0.8333, 0.5, 0.3825], ["N", 0.0, 0.8333, 0.3825], ["N", 1.0, 0.3333, 0.3825], ["H", 0.3333, 1.0, 0.3596], ["H", 0.1667, 0.1667, 0.3596], ["H", 0.3333, 0.5, 0.3596], ["H", 0.5, 0.8333, 0.3596], ["H", 0.6667, 0.6667, 0.3596], ["H", 0.6667, 0.1667, 0.3596], ["H", 0.8333, 0.5, 0.3596], ["H", 0.0, 0.8333, 0.3596], ["H", 1.0, 0.3333, 0.3596], ["Ga", 0.9996, 0.5076, 0.9996], ["Ga", 0.1684, 0.8368, 0.9995], ["Ga", 0.0063, 0.0024, 0.9992], ["Ga", 0.1693, 0.3368, 0.9984], ["Ga", 0.3323, 0.6691, 0.9977], ["Ga", 0.3385, 0.1691, 0.9985], ["Ga", 0.5, 0.504, 0.9988], ["Ga", 0.6674, 0.8339, 0.9997], ["Ga", 0.4979, 0.0007, 0.004], ["Ga", 0.6711, 0.3378, 0.0009], ["Ga", 0.8333, 0.6695, 0.0013], ["Ga", 0.8345, 0.1675, 0.0079], ["N", 0.1685, 0.6701, 0.0142], ["N", 0.3319, 0.0024, 0.0154], ["N", 0.1712, 0.1706, 0.0129], ["N", 0.3327, 0.5036, 0.0141], ["N", 0.5001, 0.8333, 0.0147], ["N", 0.5024, 0.3365, 0.0134], ["N", 0.6657, 0.668, 0.0148], ["N", 0.8381, 0.0017, 0.0146], ["N", 0.6682, 0.1694, 0.0156], ["N", 0.8334, 0.5029, 0.0153], ["N", 0.0017, 0.835, 0.0146], ["N", 0.0011, 0.3381, 0.0132], ["Ga", 0.168, 0.6678, 0.0579], ["Ga", 0.3318, 0.0002, 0.0588], ["Ga", 0.1677, 0.1674, 0.0575], ["Ga", 0.3338, 0.5012, 0.0577], ["Ga", 0.4994, 0.8317, 0.0583], ["Ga", 0.4997, 0.3339, 0.0577], ["Ga", 0.666, 0.6661, 0.0583], ["Ga", 0.8339, 0.998, 0.059], ["Ga", 0.6657, 0.1674, 0.0599], ["Ga", 0.8336, 0.5007, 0.0587], ["Ga", 0.0006, 0.8334, 0.0583], ["Ga", 0.0027, 0.3364, 0.0586], ["N", 0.0, 0.5, 0.0727], ["N", 0.1667, 0.8333, 0.0727], ["N", 0.0, 0.0, 0.0727], ["N", 0.1667, 0.3333, 0.0727], ["N", 0.3333, 0.6667, 0.0727], ["N", 0.3333, 0.1667, 0.0727], ["N", 0.5, 0.5, 0.0727], ["N", 0.6667, 0.8333, 0.0727], ["N", 0.5, 0.0, 0.0727], ["N", 0.6667, 0.3333, 0.0727], ["N", 0.8333, 0.6667, 0.0727], ["N", 0.8333, 0.1667, 0.0727], ["Ga", 0.0, 0.5, 0.1167], ["Ga", 0.1667, 0.8333, 0.1167], ["Ga", 0.0, 0.0, 0.1167], ["Ga", 0.1667, 0.3333, 0.1167], ["Ga", 0.3333, 0.6667, 0.1167], ["Ga", 0.3333, 0.1667, 0.1167], ["Ga", 0.5, 0.5, 0.1167], ["Ga", 0.6667, 0.8333, 0.1167], ["Ga", 0.5, 0.0, 0.1167], ["Ga", 0.6667, 0.3333, 0.1167], ["Ga", 0.8333, 0.6667, 0.1167], ["Ga", 0.8333, 0.1667, 0.1167], ["N", 0.1667, 0.6667, 0.131], ["N", 0.3333, 1.0, 0.131], ["N", 0.1667, 0.1667, 0.131], ["N", 0.3333, 0.5, 0.131], ["N", 0.5, 0.8333, 0.131], ["N", 0.5, 0.3333, 0.131], ["N", 0.6667, 0.6667, 0.131], ["N", 0.8333, 1.0, 0.131], ["N", 0.6667, 0.1667, 0.131], ["N", 0.8333, 0.5, 0.131], ["N", 0.0, 0.8333, 0.131], ["N", 1.0, 0.3333, 0.131], ["Ga", 0.1667, 0.6667, 0.175], ["Ga", 0.3333, 1.0, 0.175], ["Ga", 0.1667, 0.1667, 0.175], ["Ga", 0.3333, 0.5, 0.175], ["Ga", 0.5, 0.8333, 0.175], ["Ga", 0.5, 0.3333, 0.175], ["Ga", 0.6667, 0.6667, 0.175], ["Ga", 0.8333, 1.0, 0.175], ["Ga", 0.6667, 0.1667, 0.175], ["Ga", 0.8333, 0.5, 0.175], ["Ga", 0.0, 0.8333, 0.175], ["Ga", 1.0, 0.3333, 0.175], ["N", 0.0, 0.5, 0.1894], ["N", 0.1667, 0.8333, 0.1894], ["N", 0.0, 0.0, 0.1894], ["N", 0.1667, 0.3333, 0.1894], ["N", 0.3333, 0.6667, 0.1894], ["N", 0.3333, 0.1667, 0.1894], ["N", 0.5, 0.5, 0.1894], ["N", 0.6667, 0.8333, 0.1894], ["N", 0.5, 0.0, 0.1894], ["N", 0.6667, 0.3333, 0.1894], ["N", 0.8333, 0.6667, 0.1894], ["N", 0.8333, 0.1667, 0.1894], ["Ga", 0.0, 0.5, 0.2333], ["Ga", 0.1667, 0.8333, 0.2333], ["Ga", 0.0, 0.0, 0.2333], ["Ga", 0.1667, 0.3333, 0.2333], ["Ga", 0.3333, 0.6667, 0.2333], ["Ga", 0.3333, 0.1667, 0.2333], ["Ga", 0.5, 0.5, 0.2333], ["Ga", 0.6667, 0.8333, 0.2333], ["Ga", 0.5, 0.0, 0.2333], ["Ga", 0.6667, 0.3333, 0.2333], ["Ga", 0.8333, 0.6667, 0.2333], ["Ga", 0.8333, 0.1667, 0.2333], ["N", 0.1667, 0.6667, 0.2477], ["N", 0.3333, 1.0, 0.2477], ["N", 0.1667, 0.1667, 0.2477], ["N", 0.3333, 0.5, 0.2477], ["N", 0.5, 0.8333, 0.2477], ["N", 0.5, 0.3333, 0.2477], ["N", 0.6667, 0.6667, 0.2477], ["N", 0.8333, 1.0, 0.2477], ["N", 0.6667, 0.1667, 0.2477], ["N", 0.8333, 0.5, 0.2477], ["N", 0.0, 0.8333, 0.2477], ["N", 1.0, 0.3333, 0.2477], ["H", 0.3333, 1.0, 0.2706], ["H", 0.1667, 0.1667, 0.2706], ["H", 0.3333, 0.5, 0.2706], ["H", 0.5, 0.8333, 0.2706], ["H", 0.6667, 0.6667, 0.2706], ["H", 0.6667, 0.1667, 0.2706], ["H", 0.8333, 0.5, 0.2706], ["H", 0.0, 0.8333, 0.2706], ["H", 1.0, 0.3333, 0.2706], ["O", 0.8305, 0.6878, 0.6701], ["N", 0.3794, 0.4476, 0.7793], ["O", 0.6563, 0.3142, 0.6709], ["O", 0.02, 0.4798, 0.6728], ["O", 0.592, 0.3611, 0.9092], ["N", 0.9502, 0.5597, 0.9032], ["Zr", 0.643, 0.6246, 0.6952], ["Hf", 0.5384, 0.1732, 0.9332], ["O", 0.7016, 0.2558, 0.7953], ["Hf", 0.5038, 0.8521, 0.6995], ["O", 0.8593, 0.3617, 0.8442], ["N", 0.6769, 0.8504, 0.9578], ["Hf", 0.2131, 0.3863, 0.8098], ["O", 0.0063, 0.2816, 0.8909], ["N", 0.3297, 0.682, 0.9539], ["N", 0.7514, 0.0292, 0.7845], ["O", 0.7267, 0.6053, 0.8356], ["Hf", 0.8367, 0.8486, 0.9344], ["O", 0.4572, 0.0, 0.7244], ["Hf", 0.3763, 0.6255, 0.8656], ["O", 0.3454, 0.1779, 0.6704], ["O", 0.2177, 0.5808, 0.8991], ["O", 0.9904, 0.3046, 0.7929], ["Hf", 0.6582, 0.9588, 0.8756], ["O", 0.0113, 0.938, 0.9036], ["Hf", 0.1604, 0.0636, 0.8179], ["O", 0.8443, 0.0704, 0.8502], ["O", 0.5062, 0.014, 0.9627], ["O", 0.6316, 0.8062, 0.6722], ["O", 0.1776, 0.8479, 0.9576], ["Hf", 0.3077, 0.9891, 0.7553], ["O", 0.4809, 0.5063, 0.9579], ["O", 0.1918, 0.5593, 0.7813], ["O", 0.0132, 0.9871, 0.9579], ["O", 0.6911, 0.3344, 0.9591], ["O", 0.5816, 0.318, 0.8483], ["N", 0.525, 0.7295, 0.7815], ["O", 0.1335, 0.4742, 0.7255], ["O", 0.8711, 0.2664, 0.739], ["Zr", 0.3265, 0.4937, 0.9343], ["Zr", 0.0187, 0.4537, 0.8757], ["Hf", 0.3544, 0.5742, 0.7481], ["O", 0.3375, 0.4003, 0.7229], ["O", 0.7985, 0.6878, 0.9036], ["O", 0.3887, 0.1067, 0.9018], ["Zr", 0.1994, 0.0146, 0.9262], ["O", 0.3954, 0.4715, 0.8916], ["Hf", 0.4227, 0.2883, 0.8802], ["O", 0.5765, 0.7874, 0.8453], ["O", 0.3251, 0.7375, 0.7281], ["O", 0.6119, 0.4926, 0.728], ["O", 0.148, 0.3151, 0.6706], ["O", 0.5975, 0.2532, 0.7377], ["Hf", 0.228, 0.2287, 0.6988], ["Hf", 0.5238, 0.876, 0.809], ["O", 0.5874, 0.4058, 0.7939], ["Hf", 0.9773, 0.7602, 0.8781], ["Hf", 0.6425, 0.1084, 0.7544], ["O", 0.359, 0.1527, 0.9571], ["Hf", 0.9938, 0.4623, 0.7598], ["O", 0.1474, 0.8545, 0.7899], ["O", 0.2156, 0.187, 0.8994], ["O", 0.9992, 0.6199, 0.7312], ["O", 0.1161, 0.8892, 0.7322], ["O", 0.0204, 0.6501, 0.8469], ["O", 0.5068, 0.006, 0.6707], ["Hf", 0.7094, 0.8337, 0.757], ["O", 0.9895, 0.5423, 0.9595], ["Zr", 0.7851, 0.5173, 0.9299], ["O", 0.6033, 0.0575, 0.8391], ["Zr", 0.5069, 0.1745, 0.695], ["O", 0.8334, 0.7783, 0.7239], ["N", 0.9371, 0.5707, 0.7891], ["O", 0.1381, 0.1913, 0.7859], ["O", 0.3453, 0.1458, 0.7851], ["O", 0.8212, 0.6744, 0.9597], ["Hf", 0.1577, 0.6467, 0.6992], ["O", 0.5013, 0.4911, 0.6685], ["O", 0.1686, 0.5088, 0.8407], ["O", 0.7477, 0.6864, 0.7777], ["O", 0.6756, 0.9702, 0.728], ["O", 0.1607, 0.8288, 0.9015], ["Hf", 0.5704, 0.5857, 0.8065], ["O", 0.3369, 0.1612, 0.7275], ["Hf", 0.5199, 0.862, 0.9396], ["Zr", 0.016, 0.1115, 0.8798], ["O", 0.1431, 0.2181, 0.8406], ["O", 0.8079, 0.9683, 0.9019], ["O", 0.1727, 0.3517, 0.9575], ["O", 0.025, 0.9245, 0.8464], ["O", 0.3309, 0.6973, 0.672], ["Hf", 0.7686, 0.4648, 0.8213], ["O", 0.3383, 0.7716, 0.8314], ["O", 0.4975, 0.7788, 0.8979], ["O", 0.0438, 0.1728, 0.7213], ["O", 0.1285, 0.7879, 0.673], ["N", 0.4671, 0.9964, 0.7834], ["Hf", 0.9957, 0.8419, 0.6941], ["O", 0.9345, 0.941, 0.7693], ["O", 0.0473, 0.0143, 0.6724], ["O", 0.3994, 0.5011, 0.8352], ["O", 0.3303, 0.1269, 0.843], ["Hf", 0.1432, 0.6751, 0.932], ["Hf", 0.9787, 0.2961, 0.6964], ["Hf", 0.5001, 0.1694, 0.8157], ["O", 0.8347, 0.1691, 0.6706], ["Hf", 0.9633, 0.1337, 0.7638], ["O", 0.5401, 0.6973, 0.7238], ["Hf", 0.9477, 0.7454, 0.7628], ["Hf", 0.1444, 0.6795, 0.8131], ["O", 0.6029, 0.0486, 0.9099], ["Hf", 0.8123, 0.1829, 0.8199], ["Hf", 0.4687, 0.3484, 0.7532]]}, "structure_after_r2scan": {"lattice_angstrom": [[9.567, 5.524, 0.0], [-9.567, 5.524, 0.0], [0.0, 0.0, 44.522]], "sites_fractional": [["Ga", 0.9987, 0.4942, 0.6309], ["Ga", 0.1627, 0.8264, 0.6308], ["Ga", 0.0041, 0.0026, 0.6307], ["Ga", 0.1643, 0.3329, 0.629], ["Ga", 0.3337, 0.6681, 0.631], ["Ga", 0.3345, 0.1668, 0.6286], ["Ga", 0.4977, 0.496, 0.6286], ["Ga", 0.6628, 0.8288, 0.6315], ["Ga", 0.5009, 0.9989, 0.6291], ["Ga", 0.6654, 0.3306, 0.6304], ["Ga", 0.8308, 0.6653, 0.6288], ["Ga", 0.8289, 0.1622, 0.6298], ["N", 0.164, 0.6623, 0.6161], ["N", 0.3293, 0.9949, 0.6166], ["N", 0.1677, 0.1676, 0.6154], ["N", 0.3308, 0.5006, 0.6161], ["N", 0.4993, 0.832, 0.6155], ["N", 0.5005, 0.331, 0.6145], ["N", 0.6649, 0.6653, 0.615], ["N", 0.8331, 0.9955, 0.6171], ["N", 0.6657, 0.165, 0.6149], ["N", 0.8341, 0.4985, 0.6168], ["N", 0.0005, 0.8336, 0.6161], ["N", 0.997, 0.3296, 0.6152], ["Ga", 0.1664, 0.666, 0.5723], ["Ga", 0.3327, 0.9989, 0.5722], ["Ga", 0.1666, 0.1668, 0.5717], ["Ga", 0.333, 0.5006, 0.5721], ["Ga", 0.5001, 0.833, 0.572], ["Ga", 0.5006, 0.3332, 0.5714], ["Ga", 0.6665, 0.6671, 0.5717], ["Ga", 0.8331, 0.999, 0.5727], ["Ga", 0.6667, 0.1667, 0.5717], ["Ga", 0.8335, 0.4995, 0.5724], ["Ga", 0.0005, 0.8338, 0.5721], ["Ga", 0.9994, 0.333, 0.5718], ["N", 0.0, 0.5, 0.5575], ["N", 0.1667, 0.8333, 0.5575], ["N", 0.0, 0.0, 0.5575], ["N", 0.1667, 0.3333, 0.5575], ["N", 0.3333, 0.6667, 0.5575], ["N", 0.3333, 0.1667, 0.5575], ["N", 0.5, 0.5, 0.5575], ["N", 0.6667, 0.8333, 0.5575], ["N", 0.5, 0.0, 0.5575], ["N", 0.6667, 0.3333, 0.5575], ["N", 0.8333, 0.6667, 0.5575], ["N", 0.8333, 0.1667, 0.5575], ["Ga", 0.0, 0.5, 0.5135], ["Ga", 0.1667, 0.8333, 0.5135], ["Ga", 0.0, 0.0, 0.5135], ["Ga", 0.1667, 0.3333, 0.5135], ["Ga", 0.3333, 0.6667, 0.5135], ["Ga", 0.3333, 0.1667, 0.5135], ["Ga", 0.5, 0.5, 0.5135], ["Ga", 0.6667, 0.8333, 0.5135], ["Ga", 0.5, 0.0, 0.5135], ["Ga", 0.6667, 0.3333, 0.5135], ["Ga", 0.8333, 0.6667, 0.5135], ["Ga", 0.8333, 0.1667, 0.5135], ["N", 0.1667, 0.6667, 0.4991], ["N", 0.3333, 1.0, 0.4991], ["N", 0.1667, 0.1667, 0.4991], ["N", 0.3333, 0.5, 0.4991], ["N", 0.5, 0.8333, 0.4991], ["N", 0.5, 0.3333, 0.4991], ["N", 0.6667, 0.6667, 0.4991], ["N", 0.8333, 1.0, 0.4991], ["N", 0.6667, 0.1667, 0.4991], ["N", 0.8333, 0.5, 0.4991], ["N", 0.0, 0.8333, 0.4991], ["N", 1.0, 0.3333, 0.4991], ["Ga", 0.1667, 0.6667, 0.4552], ["Ga", 0.3333, 1.0, 0.4552], ["Ga", 0.1667, 0.1667, 0.4552], ["Ga", 0.3333, 0.5, 0.4552], ["Ga", 0.5, 0.8333, 0.4552], ["Ga", 0.5, 0.3333, 0.4552], ["Ga", 0.6667, 0.6667, 0.4552], ["Ga", 0.8333, 1.0, 0.4552], ["Ga", 0.6667, 0.1667, 0.4552], ["Ga", 0.8333, 0.5, 0.4552], ["Ga", 0.0, 0.8333, 0.4552], ["Ga", 1.0, 0.3333, 0.4552], ["N", 0.0, 0.5, 0.4408], ["N", 0.1667, 0.8333, 0.4408], ["N", 0.0, 0.0, 0.4408], ["N", 0.1667, 0.3333, 0.4408], ["N", 0.3333, 0.6667, 0.4408], ["N", 0.3333, 0.1667, 0.4408], ["N", 0.5, 0.5, 0.4408], ["N", 0.6667, 0.8333, 0.4408], ["N", 0.5, 0.0, 0.4408], ["N", 0.6667, 0.3333, 0.4408], ["N", 0.8333, 0.6667, 0.4408], ["N", 0.8333, 0.1667, 0.4408], ["Ga", 0.0, 0.5, 0.3969], ["Ga", 0.1667, 0.8333, 0.3969], ["Ga", 0.0, 0.0, 0.3969], ["Ga", 0.1667, 0.3333, 0.3969], ["Ga", 0.3333, 0.6667, 0.3969], ["Ga", 0.3333, 0.1667, 0.3969], ["Ga", 0.5, 0.5, 0.3969], ["Ga", 0.6667, 0.8333, 0.3969], ["Ga", 0.5, 0.0, 0.3969], ["Ga", 0.6667, 0.3333, 0.3969], ["Ga", 0.8333, 0.6667, 0.3969], ["Ga", 0.8333, 0.1667, 0.3969], ["N", 0.1667, 0.6667, 0.3825], ["N", 0.3333, 1.0, 0.3825], ["N", 0.1667, 0.1667, 0.3825], ["N", 0.3333, 0.5, 0.3825], ["N", 0.5, 0.8333, 0.3825], ["N", 0.5, 0.3333, 0.3825], ["N", 0.6667, 0.6667, 0.3825], ["N", 0.8333, 1.0, 0.3825], ["N", 0.6667, 0.1667, 0.3825], ["N", 0.8333, 0.5, 0.3825], ["N", 0.0, 0.8333, 0.3825], ["N", 1.0, 0.3333, 0.3825], ["H", 0.3333, 1.0, 0.3596], ["H", 0.1667, 0.1667, 0.3596], ["H", 0.3333, 0.5, 0.3596], ["H", 0.5, 0.8333, 0.3596], ["H", 0.6667, 0.6667, 0.3596], ["H", 0.6667, 0.1667, 0.3596], ["H", 0.8333, 0.5, 0.3596], ["H", 0.0, 0.8333, 0.3596], ["H", 1.0, 0.3333, 0.3596], ["Ga", 0.0005, 0.508, 0.9995], ["Ga", 0.1689, 0.837, 0.9994], ["Ga", 0.0068, 0.0027, 0.999], ["Ga", 0.1702, 0.3375, 0.9983], ["Ga", 0.3329, 0.67, 0.9975], ["Ga", 0.3391, 0.169, 0.9982], ["Ga", 0.5004, 0.5043, 0.9988], ["Ga", 0.6679, 0.8341, 0.9996], ["Ga", 0.4986, 0.0013, 0.0037], ["Ga", 0.6716, 0.3382, 0.0005], ["Ga", 0.8338, 0.6699, 0.0011], ["Ga", 0.8351, 0.168, 0.0071], ["N", 0.1691, 0.6708, 0.0143], ["N", 0.3326, 0.0027, 0.0153], ["N", 0.1719, 0.171, 0.0129], ["N", 0.3335, 0.5043, 0.0141], ["N", 0.5008, 0.8342, 0.0148], ["N", 0.5029, 0.3366, 0.0133], ["N", 0.6665, 0.6683, 0.0149], ["N", 0.8391, 0.0027, 0.0145], ["N", 0.669, 0.1701, 0.0155], ["N", 0.834, 0.5033, 0.0151], ["N", 0.0022, 0.8354, 0.0145], ["N", 0.0018, 0.3384, 0.0133], ["Ga", 0.1681, 0.668, 0.0578], ["Ga", 0.3318, 0.0002, 0.0586], ["Ga", 0.1679, 0.1675, 0.0573], ["Ga", 0.3338, 0.5014, 0.0575], ["Ga", 0.4993, 0.8318, 0.0582], ["Ga", 0.4997, 0.334, 0.0575], ["Ga", 0.6661, 0.6661, 0.0582], ["Ga", 0.8341, 0.9982, 0.0588], ["Ga", 0.6658, 0.1674, 0.0595], ["Ga", 0.8336, 0.5008, 0.0585], ["Ga", 0.0006, 0.8333, 0.0581], ["Ga", 0.0027, 0.3363, 0.0584], ["N", 0.0, 0.5, 0.0727], ["N", 0.1667, 0.8333, 0.0727], ["N", 0.0, 0.0, 0.0727], ["N", 0.1667, 0.3333, 0.0727], ["N", 0.3333, 0.6667, 0.0727], ["N", 0.3333, 0.1667, 0.0727], ["N", 0.5, 0.5, 0.0727], ["N", 0.6667, 0.8333, 0.0727], ["N", 0.5, 0.0, 0.0727], ["N", 0.6667, 0.3333, 0.0727], ["N", 0.8333, 0.6667, 0.0727], ["N", 0.8333, 0.1667, 0.0727], ["Ga", 0.0, 0.5, 0.1167], ["Ga", 0.1667, 0.8333, 0.1167], ["Ga", 0.0, 0.0, 0.1167], ["Ga", 0.1667, 0.3333, 0.1167], ["Ga", 0.3333, 0.6667, 0.1167], ["Ga", 0.3333, 0.1667, 0.1167], ["Ga", 0.5, 0.5, 0.1167], ["Ga", 0.6667, 0.8333, 0.1167], ["Ga", 0.5, 0.0, 0.1167], ["Ga", 0.6667, 0.3333, 0.1167], ["Ga", 0.8333, 0.6667, 0.1167], ["Ga", 0.8333, 0.1667, 0.1167], ["N", 0.1667, 0.6667, 0.131], ["N", 0.3333, 1.0, 0.131], ["N", 0.1667, 0.1667, 0.131], ["N", 0.3333, 0.5, 0.131], ["N", 0.5, 0.8333, 0.131], ["N", 0.5, 0.3333, 0.131], ["N", 0.6667, 0.6667, 0.131], ["N", 0.8333, 1.0, 0.131], ["N", 0.6667, 0.1667, 0.131], ["N", 0.8333, 0.5, 0.131], ["N", 0.0, 0.8333, 0.131], ["N", 1.0, 0.3333, 0.131], ["Ga", 0.1667, 0.6667, 0.175], ["Ga", 0.3333, 1.0, 0.175], ["Ga", 0.1667, 0.1667, 0.175], ["Ga", 0.3333, 0.5, 0.175], ["Ga", 0.5, 0.8333, 0.175], ["Ga", 0.5, 0.3333, 0.175], ["Ga", 0.6667, 0.6667, 0.175], ["Ga", 0.8333, 1.0, 0.175], ["Ga", 0.6667, 0.1667, 0.175], ["Ga", 0.8333, 0.5, 0.175], ["Ga", 0.0, 0.8333, 0.175], ["Ga", 1.0, 0.3333, 0.175], ["N", 0.0, 0.5, 0.1894], ["N", 0.1667, 0.8333, 0.1894], ["N", 0.0, 0.0, 0.1894], ["N", 0.1667, 0.3333, 0.1894], ["N", 0.3333, 0.6667, 0.1894], ["N", 0.3333, 0.1667, 0.1894], ["N", 0.5, 0.5, 0.1894], ["N", 0.6667, 0.8333, 0.1894], ["N", 0.5, 0.0, 0.1894], ["N", 0.6667, 0.3333, 0.1894], ["N", 0.8333, 0.6667, 0.1894], ["N", 0.8333, 0.1667, 0.1894], ["Ga", 0.0, 0.5, 0.2333], ["Ga", 0.1667, 0.8333, 0.2333], ["Ga", 0.0, 0.0, 0.2333], ["Ga", 0.1667, 0.3333, 0.2333], ["Ga", 0.3333, 0.6667, 0.2333], ["Ga", 0.3333, 0.1667, 0.2333], ["Ga", 0.5, 0.5, 0.2333], ["Ga", 0.6667, 0.8333, 0.2333], ["Ga", 0.5, 0.0, 0.2333], ["Ga", 0.6667, 0.3333, 0.2333], ["Ga", 0.8333, 0.6667, 0.2333], ["Ga", 0.8333, 0.1667, 0.2333], ["N", 0.1667, 0.6667, 0.2477], ["N", 0.3333, 1.0, 0.2477], ["N", 0.1667, 0.1667, 0.2477], ["N", 0.3333, 0.5, 0.2477], ["N", 0.5, 0.8333, 0.2477], ["N", 0.5, 0.3333, 0.2477], ["N", 0.6667, 0.6667, 0.2477], ["N", 0.8333, 1.0, 0.2477], ["N", 0.6667, 0.1667, 0.2477], ["N", 0.8333, 0.5, 0.2477], ["N", 0.0, 0.8333, 0.2477], ["N", 1.0, 0.3333, 0.2477], ["H", 0.3333, 1.0, 0.2706], ["H", 0.1667, 0.1667, 0.2706], ["H", 0.3333, 0.5, 0.2706], ["H", 0.5, 0.8333, 0.2706], ["H", 0.6667, 0.6667, 0.2706], ["H", 0.6667, 0.1667, 0.2706], ["H", 0.8333, 0.5, 0.2706], ["H", 0.0, 0.8333, 0.2706], ["H", 1.0, 0.3333, 0.2706], ["O", 0.8272, 0.685, 0.6701], ["N", 0.3769, 0.4459, 0.7796], ["O", 0.6526, 0.3113, 0.671], ["O", 0.0177, 0.477, 0.6728], ["O", 0.591, 0.36, 0.9089], ["N", 0.9487, 0.5601, 0.9035], ["Zr", 0.6401, 0.6217, 0.6957], ["Hf", 0.5386, 0.1724, 0.9328], ["O", 0.6992, 0.2529, 0.7951], ["Hf", 0.5012, 0.8495, 0.6998], ["O", 0.8575, 0.3601, 0.8443], ["N", 0.6781, 0.8522, 0.958], ["Hf", 0.2116, 0.3849, 0.8099], ["O", 0.0042, 0.2828, 0.8912], ["N", 0.3324, 0.6834, 0.9541], ["N", 0.7496, 0.0252, 0.7847], ["O", 0.7255, 0.6013, 0.836], ["Hf", 0.8369, 0.8489, 0.9341], ["O", 0.457, 0.9978, 0.7245], ["Hf", 0.3757, 0.6245, 0.8654], ["O", 0.3429, 0.1752, 0.6703], ["O", 0.2172, 0.5813, 0.8991], ["O", 0.9888, 0.3021, 0.7929], ["Hf", 0.6579, 0.9574, 0.8752], ["O", 0.0101, 0.9379, 0.9032], ["Hf", 0.1592, 0.0628, 0.8177], ["O", 0.8441, 0.0703, 0.8503], ["O", 0.5087, 0.0145, 0.9626], ["O", 0.629, 0.8034, 0.6722], ["O", 0.1787, 0.848, 0.9577], ["Hf", 0.3057, 0.985, 0.7552], ["O", 0.4823, 0.5068, 0.9581], ["O", 0.1892, 0.5569, 0.7814], ["O", 0.0131, 0.9865, 0.9579], ["O", 0.6901, 0.3348, 0.959], ["O", 0.5802, 0.314, 0.8485], ["N", 0.5229, 0.7259, 0.7816], ["O", 0.1304, 0.4717, 0.7254], ["O", 0.8685, 0.2629, 0.739], ["Zr", 0.328, 0.4943, 0.9343], ["Zr", 0.0177, 0.4553, 0.8754], ["Hf", 0.3516, 0.5718, 0.7482], ["O", 0.3344, 0.3964, 0.7234], ["O", 0.7969, 0.6883, 0.9034], ["O", 0.3877, 0.1063, 0.9017], ["Zr", 0.1981, 0.0142, 0.9257], ["O", 0.3952, 0.4705, 0.892], ["Hf", 0.4223, 0.2873, 0.8798], ["O", 0.5761, 0.7851, 0.8453], ["O", 0.321, 0.7364, 0.7285], ["O", 0.6089, 0.4916, 0.7288], ["O", 0.1474, 0.3137, 0.6708], ["O", 0.5937, 0.2497, 0.7376], ["Hf", 0.226, 0.2262, 0.699], ["Hf", 0.5225, 0.8735, 0.8089], ["O", 0.5834, 0.402, 0.794], ["Hf", 0.9757, 0.7594, 0.8777], ["Hf", 0.6416, 0.1065, 0.7542], ["O", 0.3589, 0.1515, 0.9571], ["Hf", 0.991, 0.4593, 0.7599], ["O", 0.1464, 0.8502, 0.7897], ["O", 0.2145, 0.1866, 0.8995], ["O", 0.9957, 0.6163, 0.7313], ["O", 0.1137, 0.8852, 0.7319], ["O", 0.023, 0.6489, 0.8475], ["O", 0.5036, 0.0026, 0.6707], ["Hf", 0.7076, 0.8308, 0.7571], ["O", 0.9939, 0.543, 0.9597], ["Zr", 0.7823, 0.5175, 0.9292], ["O", 0.6029, 0.0557, 0.8391], ["Zr", 0.5032, 0.1703, 0.695], ["O", 0.8296, 0.7744, 0.724], ["N", 0.9358, 0.5684, 0.7893], ["O", 0.1363, 0.1894, 0.786], ["O", 0.3418, 0.1412, 0.7851], ["O", 0.8212, 0.6748, 0.9597], ["Hf", 0.1543, 0.6441, 0.6995], ["O", 0.4986, 0.4885, 0.6689], ["O", 0.1679, 0.5066, 0.841], ["O", 0.7469, 0.6852, 0.7784], ["O", 0.6732, 0.9666, 0.728], ["O", 0.1592, 0.8285, 0.9013], ["Hf", 0.5685, 0.5831, 0.8067], ["O", 0.334, 0.1575, 0.7273], ["Hf", 0.5218, 0.8627, 0.9392], ["Zr", 0.015, 0.1138, 0.8799], ["O", 0.1423, 0.2166, 0.841], ["O", 0.8071, 0.9702, 0.9024], ["O", 0.1741, 0.3522, 0.9576], ["O", 0.0252, 0.9219, 0.8459], ["O", 0.3277, 0.6948, 0.6722], ["Hf", 0.7651, 0.4609, 0.8209], ["O", 0.3371, 0.7683, 0.8315], ["O", 0.4968, 0.7773, 0.898], ["O", 0.0422, 0.1702, 0.7213], ["O", 0.1247, 0.785, 0.6729], ["N", 0.4652, 0.9945, 0.7836], ["Hf", 0.9916, 0.8388, 0.6943], ["O", 0.9338, 0.9386, 0.7688], ["O", 0.0442, 0.011, 0.6725], ["O", 0.3979, 0.4974, 0.8357], ["O", 0.3284, 0.126, 0.843], ["Hf", 0.144, 0.6758, 0.9318], ["Hf", 0.9768, 0.2935, 0.6966], ["Hf", 0.4973, 0.1658, 0.8157], ["O", 0.834, 0.1667, 0.6706], ["Hf", 0.9623, 0.1304, 0.7638], ["O", 0.5356, 0.6945, 0.7238], ["Hf", 0.9454, 0.7416, 0.7629], ["Hf", 0.1434, 0.6779, 0.813], ["O", 0.6015, 0.0475, 0.9094], ["Hf", 0.8104, 0.1815, 0.8198], ["Hf", 0.4644, 0.3447, 0.7533]]}, "definitions": "The barrier for holes is the channel's valence edge less the insulator's, and that for electrons is the insulator's conduction edge less the channel's. By our own rule, the glass's valence edge passes over one filled level for every 20 anions, which in oxides usually puts it 0.2 to 0.7 eV under the highest, and with nitrogen can put it further. Its conduction edge passes over up to as many empty levels that are spread over fewer than ten atoms.", "run_times": ["r²SCAN and HSE06 on the channel's crystal (4 atoms): 11 s on 16 vCPUs (Intel Xeon).", "melt, quench and vibrations of the glass with PET-MAD, 6 runs (102 atoms): 1,364 to 1,924 s each on 4 vCPUs (AMD EPYC, Intel Xeon).", "r²SCAN relaxation of the glass in the DFT code, 6 runs (102 atoms): 224 to 670 s each on 16 vCPUs (Intel Xeon).", "levels of the glass in the DFT code, once with HSE06 and twice with dielectric-dependent PBE0, 6 runs (102 atoms): 634 to 1,462 s each on 16 vCPUs (Intel Xeon).", "melt and quench of the insulator on the channel with PET-MAD, 10 runs (281 atoms): 1,383 to 2,336 s each on 16 vCPUs (AMD EPYC, Intel Xeon).", "r²SCAN relaxation of the stack in the DFT code, 10 runs (371 atoms): 406 to 1,222 s each on 16 vCPUs (Intel Xeon)."]}